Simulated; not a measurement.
{"formula": "Ag2ZnAl2", "space_group": "C2/c", "property": "relaxed structure and formation energy", "method": {"name": "r²SCAN", "program": "dft", "known_error": "On alloys and other crystals with few anions or none in our tests, it missed measured formation enthalpies by 0.05 eV per atom and volumes by 1.5% on average. Its competing phases and elements may have used any of our builds. Put on one zero, their energies agreed within 0.13 meV per atom in nine of ten, but about one magnetic run in fifty ended in another state."}, "notes": ["The hull is built from a list of measured and predicted phases of these elements, in the same method. Most of those were relaxed by a learned potential and then loosely by DFT, which in a few left the potential's cell as it was.", "In our tests the cohesive energies of 22 transition metals missed by 0.4 eV per atom on average, and a compound carries its elements' errors in proportion.", "The states at the Fermi level are averaged over about 0.1 eV.", "The formation energy is relative to fcc Ag, hcp Zn and fcc Al.", "Our list of phases has no other structure of this formula, so none was compared."], "structure": {"cell": {"a": 9.961, "b": 4.834, "c": 7.305, "beta": 114.58}, "sites": [["Ag", "8f", 0.1909, 0.1614, 0.1444], ["Zn", "4e", 0, 0.8263, 0.25], ["Al", "8f", 0.1024, 0.338, 0.45]], "relaxed_in": "r²SCAN", "before_relaxation": {"source": "a calculated one from the Alexandria database", "space_group": "C2/c", "cell": {"a": 10.108, "b": 4.889, "c": 7.424, "beta": 115.3}, "sites": [["Ag", "8f", 0.1902, 0.1634, 0.1443], ["Zn", "4e", 0, 0.825, 0.25], ["Al", "8f", 0.1035, 0.3381, 0.4497]]}}, "values": {"formation_energy_eV_per_atom": 0.0, "energy_above_hull_meV_per_atom": 40, "cohesive_energy_eV_per_atom": 2.88, "band_gap_eV": 0.0, "states_at_fermi_level_per_eV_per_atom": 0.22, "unenhanced_sommerfeld_coefficient_mJ_per_K2_per_mol_of_atoms": 0.53, "density_g_per_cm3": 6.96, "volume_Å3_per_atom": 15.99, "magnetic_order": "none", "dimensions_of_bonding": 3, "is_polar": false, "nearest_neighbours_Å": {"Ag–Zn": 2.71, "Zn–Al": 2.74}, "neighbours": {"Ag": "3 Zn (1 at 2.71, 1 at 2.84 and 1 at 2.96 Å), 6 Al at 2.75 to 2.89 Å and 3 Ag (2 at 2.85 and 1 at 2.94 Å) [anticuboctahedron]", "Zn": "6 Ag (2 at 2.71, 2 at 2.84 and 2 at 2.96 Å) and 6 Al (2 at 2.74, 2 at 2.84 and 2 at 2.89 Å) [anticuboctahedron]", "Al": "3 Zn (1 at 2.74, 1 at 2.84 and 1 at 2.89 Å), 6 Ag at 2.75 to 2.89 Å and 3 Al (1 at 2.78, 1 at 2.85 and 1 at 2.90 Å) [anticuboctahedron]"}, "lowest_mixture_of_other_formulas": [{"formula": "AgAl", "space_group": "Pmmn", "share_of_atoms": 0.6, "formation_energy_eV_per_atom": -0.043, "structure_is_from": "Alexandria"}, {"formula": "AgZn2", "space_group": "Fd-3m", "share_of_atoms": 0.3, "formation_energy_eV_per_atom": -0.048, "structure_is_by_analogy": true}, {"formula": "Al", "share_of_atoms": 0.1}], "energy_above_that_mixture_meV_per_atom": 40}, "notes_on_the_results": {"notes": ["DFT reaches this structure both by itself and after a learned potential has taken the relaxation's first steps. No distortion of lower symmetry was looked for, except any that an order of spins or orbitals brings, so the crystal may be unstable against one.", "No lower state came from starting with parallel spins."]}, "run_times": {"relaxation_and_ground_state": ["The learned potential PET-MAD, first guess at the structure, which DFT may not use (10 atoms): 18 s on 4 vCPUs (AMD EPYC).", "r²SCAN single point, 3 runs (10 atoms): from 15 s (72 k-points, spin-polarised) to 16 s (60 k-points, spin-polarised) on 4 vCPUs (AMD EPYC), summing to 46 s.", "r²SCAN single point, 3 runs (10 atoms): from 10 s to 16 s (both of those: 240 k-points, spin-polarised, light settings) on 16 vCPUs (AMD EPYC), summing to 37 s.", "r²SCAN relaxation, 4 runs (10 atoms): from 9 s (100 k-points, 7 steps) to 24 s (540 k-points, 7 steps) on 16 vCPUs (AMD EPYC), summing to 71 s.", "r²SCAN single point with band energies (10 atoms, 288 k-points, bands at 404 k-points): 11 s on 16 vCPUs (AMD EPYC).", "Together these used 36 vCPU-minutes."]}}